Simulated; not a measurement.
{"material": "amorphous Si₀.₉Nd₀.₁O₁.₉₅ on GaN", "family": "amorphous insulators on GaN and silicon carbide", "design": {"channel": "GaN", "host": "Si", "guest": "Nd", "share": 0.1, "nitrogen": 0}, "what": "one periodic stack of amorphous Si₀.₉Nd₀.₁O₁.₉₅ and GaN(0001), with two interfaces", "formula": "Ga120Nd4H18N120O87Si36", "method": "Quenched from the melt with the learned potential PET-MAD, and partly relaxed in r²SCAN (our DFT code) with the channel's inner planes held. The barriers use this stack's line-up, HSE06 edges for the channel, and dielectric-dependent PBE0 edges for the vibrating glass. The channel is two mirrored halves, whose backs are capped with hydrogen and face each other across a gap.", "check_against_measurements": {"summary": "Barriers for holes were compared with 18 photoemission values from three groups, mostly of simple oxides on GaN. A change of insulator within one group's values was 0.63 eV off, against 1.03 eV for predicting no change, but among the metal oxides alone it was hardly better than predicting no change. Barriers for electrons failed the same check (1.6 eV off, no better than no change), and oxynitrides, the interface's own dipole and the other properties are unchecked.", "properties": {"barrier for holes": {"bar": "missed, with an error in a change of 0.63 eV, where 0.5 was allowed and predicting no change gives 1.03", "least_change_taken_as_resolved": "0.65 eV"}}, "failed": {"barrier for electrons": "an error in a change of 1.63 eV, against a bar of 0.50 and 1.60 for predicting no change"}}, "known_limit": "Against 12 measured cases on GaN and SiC, ten of this method's conduction edges were within about 0.8 eV, as often high as low. MgO's was about 3 eV too low, and that of an oxide of Al and Ti 1.5 eV too high. So a change in the barrier for electrons between insulators was no better than predicting none. Where our DFT code holds a lanthanide's 4f shell in the core, it uses pslibrary's PAW files with an added f projector. That projector was set by agreement with VASP, so a repeat in VASP isn't wholly independent.", "caveats": ["The learned potential treated Nd as La. DFT has Nd with its 4f shell in the core, so the edges leave out any 4f levels.", "By our own rule, a cell is partly crystallised if its cations' strongest Bragg peak is over half a perfect crystal's. Glassy ones have 0.15 to 0.4 of it, and some lie between.", "The hybrid's gaps of these glasses can miss those of real films by about 2 eV either way. Silica's is 9.9 eV against a measured 8.9 (Afanas'ev and Stesmans, 2000), and MgO's barriers on GaN are 2.3 eV for holes and 0.1 for electrons, against a measured 1.2 and 2.8 (Supardan and colleagues, 2019)."], "against_photoemission": "This very pair wasn't compared. In the check's SiO₂ on GaN, the barrier for holes is within 0.1 eV of the median of 2 series of measurements (whose values span 1.2 eV). This design may miss by another amount.", "quench_ps": 13.8, "partly_crystallised": false, "strongest_bragg_peak_of_the_cations": 0.213, "barriers_ev": {"electrons": 4.039, "holes": 1.512}, "r2scan_gap_at_one_k_point_ev": 1.534, "largest_force_left_ev_angstrom": 0.035, "structure_from_learned_potential": {"lattice_angstrom": [[9.567, 5.524, 0.0], [-9.567, 5.524, 0.0], [0.0, 0.0, 47.648]], "sites_fractional": [["Ga", 0.998, 0.4917, 0.5875], ["Ga", 0.1691, 0.8291, 0.5916], ["Ga", 0.0141, 0.002, 0.5925], ["Ga", 0.167, 0.3329, 0.5866], ["Ga", 0.3359, 0.6672, 0.5812], ["Ga", 0.3397, 0.1662, 0.5851], ["Ga", 0.4999, 0.4923, 0.5876], ["Ga", 0.6722, 0.8343, 0.5904], ["Ga", 0.5005, 0.0011, 0.5889], ["Ga", 0.6666, 0.3271, 0.5883], ["Ga", 0.8336, 0.6502, 0.5938], ["Ga", 0.8309, 0.1603, 0.5857], ["N", 0.1657, 0.6619, 0.5753], ["N", 0.3311, 0.9911, 0.5748], ["N", 0.1703, 0.1688, 0.5748], ["N", 0.3349, 0.4989, 0.5744], ["N", 0.5047, 0.8323, 0.575], ["N", 0.5053, 0.3339, 0.5732], ["N", 0.6704, 0.6639, 0.5786], ["N", 0.8425, 0.9936, 0.5759], ["N", 0.6646, 0.1626, 0.5734], ["N", 0.8349, 0.4953, 0.575], ["N", 0.9985, 0.8251, 0.579], ["N", 0.0006, 0.3272, 0.574], ["Ga", 0.1647, 0.6667, 0.5338], ["Ga", 0.3329, 0.9976, 0.5343], ["Ga", 0.1658, 0.166, 0.5341], ["Ga", 0.3338, 0.4984, 0.533], ["Ga", 0.503, 0.8356, 0.5337], ["Ga", 0.5014, 0.3334, 0.5333], ["Ga", 0.6686, 0.6671, 0.5358], ["Ga", 0.8356, 0.9985, 0.5349], ["Ga", 0.666, 0.1667, 0.5336], ["Ga", 0.8327, 0.5, 0.5345], ["Ga", 0.9991, 0.832, 0.5365], ["Ga", 0.9997, 0.3326, 0.5335], ["N", 0.0, 0.5, 0.5209], ["N", 0.1667, 0.8333, 0.5209], ["N", 0.0, 0.0, 0.5209], ["N", 0.1667, 0.3333, 0.5209], ["N", 0.3333, 0.6667, 0.5209], ["N", 0.3333, 0.1667, 0.5209], ["N", 0.5, 0.5, 0.5209], ["N", 0.6667, 0.8333, 0.5209], ["N", 0.5, 0.0, 0.5209], ["N", 0.6667, 0.3333, 0.5209], ["N", 0.8333, 0.6667, 0.5209], ["N", 0.8333, 0.1667, 0.5209], ["Ga", 0.0, 0.5, 0.4798], ["Ga", 0.1667, 0.8333, 0.4798], ["Ga", 0.0, 0.0, 0.4798], ["Ga", 0.1667, 0.3333, 0.4798], ["Ga", 0.3333, 0.6667, 0.4798], ["Ga", 0.3333, 0.1667, 0.4798], ["Ga", 0.5, 0.5, 0.4798], ["Ga", 0.6667, 0.8333, 0.4798], ["Ga", 0.5, 0.0, 0.4798], ["Ga", 0.6667, 0.3333, 0.4798], ["Ga", 0.8333, 0.6667, 0.4798], ["Ga", 0.8333, 0.1667, 0.4798], ["N", 0.1667, 0.6667, 0.4664], ["N", 0.3333, 1.0, 0.4664], ["N", 0.1667, 0.1667, 0.4664], ["N", 0.3333, 0.5, 0.4664], ["N", 0.5, 0.8333, 0.4664], ["N", 0.5, 0.3333, 0.4664], ["N", 0.6667, 0.6667, 0.4664], ["N", 0.8333, 1.0, 0.4664], ["N", 0.6667, 0.1667, 0.4664], ["N", 0.8333, 0.5, 0.4664], ["N", 0.0, 0.8333, 0.4664], ["N", 1.0, 0.3333, 0.4664], ["Ga", 0.1667, 0.6667, 0.4253], ["Ga", 0.3333, 1.0, 0.4253], ["Ga", 0.1667, 0.1667, 0.4253], ["Ga", 0.3333, 0.5, 0.4253], ["Ga", 0.5, 0.8333, 0.4253], ["Ga", 0.5, 0.3333, 0.4253], ["Ga", 0.6667, 0.6667, 0.4253], ["Ga", 0.8333, 1.0, 0.4253], ["Ga", 0.6667, 0.1667, 0.4253], ["Ga", 0.8333, 0.5, 0.4253], ["Ga", 0.0, 0.8333, 0.4253], ["Ga", 1.0, 0.3333, 0.4253], ["N", 0.0, 0.5, 0.4119], ["N", 0.1667, 0.8333, 0.4119], ["N", 0.0, 0.0, 0.4119], ["N", 0.1667, 0.3333, 0.4119], ["N", 0.3333, 0.6667, 0.4119], ["N", 0.3333, 0.1667, 0.4119], ["N", 0.5, 0.5, 0.4119], ["N", 0.6667, 0.8333, 0.4119], ["N", 0.5, 0.0, 0.4119], ["N", 0.6667, 0.3333, 0.4119], ["N", 0.8333, 0.6667, 0.4119], ["N", 0.8333, 0.1667, 0.4119], ["Ga", 0.0, 0.5, 0.3708], ["Ga", 0.1667, 0.8333, 0.3708], ["Ga", 0.0, 0.0, 0.3708], ["Ga", 0.1667, 0.3333, 0.3708], ["Ga", 0.3333, 0.6667, 0.3708], ["Ga", 0.3333, 0.1667, 0.3708], ["Ga", 0.5, 0.5, 0.3708], ["Ga", 0.6667, 0.8333, 0.3708], ["Ga", 0.5, 0.0, 0.3708], ["Ga", 0.6667, 0.3333, 0.3708], ["Ga", 0.8333, 0.6667, 0.3708], ["Ga", 0.8333, 0.1667, 0.3708], ["N", 0.1667, 0.6667, 0.3574], ["N", 0.3333, 1.0, 0.3574], ["N", 0.1667, 0.1667, 0.3574], ["N", 0.3333, 0.5, 0.3574], ["N", 0.5, 0.8333, 0.3574], ["N", 0.5, 0.3333, 0.3574], ["N", 0.6667, 0.6667, 0.3574], ["N", 0.8333, 1.0, 0.3574], ["N", 0.6667, 0.1667, 0.3574], ["N", 0.8333, 0.5, 0.3574], ["N", 0.0, 0.8333, 0.3574], ["N", 1.0, 0.3333, 0.3574], ["H", 0.3333, 1.0, 0.336], ["H", 0.1667, 0.1667, 0.336], ["H", 0.3333, 0.5, 0.336], ["H", 0.5, 0.8333, 0.336], ["H", 0.6667, 0.6667, 0.336], ["H", 0.6667, 0.1667, 0.336], ["H", 0.8333, 0.5, 0.336], ["H", 0.0, 0.8333, 0.336], ["H", 1.0, 0.3333, 0.336], ["Ga", 0.9956, 0.4993, 0.0026], ["Ga", 0.1714, 0.8349, 0.9997], ["Ga", 0.9927, 0.0007, 0.9969], ["Ga", 0.1649, 0.333, 0.0039], ["Ga", 0.3276, 0.6703, 0.007], ["Ga", 0.339, 0.1692, 0.9959], ["Ga", 0.5016, 0.505, 1.0], ["Ga", 0.6616, 0.8482, 0.0007], ["Ga", 0.4947, 0.0006, 0.9975], ["Ga", 0.6648, 0.3319, 0.9988], ["Ga", 0.8516, 0.6748, 0.9994], ["Ga", 0.8331, 0.1683, 0.0011], ["N", 0.1586, 0.6637, 0.0151], ["N", 0.3298, 0.0045, 0.0141], ["N", 0.1629, 0.1639, 0.0122], ["N", 0.3336, 0.5034, 0.0143], ["N", 0.4916, 0.8322, 0.0161], ["N", 0.5009, 0.338, 0.0124], ["N", 0.674, 0.677, 0.009], ["N", 0.8326, 0.0028, 0.0141], ["N", 0.6674, 0.1684, 0.0133], ["N", 0.8292, 0.4996, 0.0135], ["N", 0.0069, 0.8438, 0.0131], ["N", 0.0005, 0.3369, 0.0152], ["Ga", 0.1646, 0.667, 0.056], ["Ga", 0.3334, 0.0013, 0.054], ["Ga", 0.1664, 0.1638, 0.0536], ["Ga", 0.3338, 0.4997, 0.0557], ["Ga", 0.5004, 0.8353, 0.056], ["Ga", 0.4994, 0.332, 0.0537], ["Ga", 0.6683, 0.6684, 0.0534], ["Ga", 0.8348, 0.0009, 0.0546], ["Ga", 0.6662, 0.1665, 0.0539], ["Ga", 0.8315, 0.4991, 0.0547], ["Ga", 0.002, 0.836, 0.054], ["Ga", 0.9995, 0.3333, 0.0556], ["N", 0.0, 0.5, 0.0679], ["N", 0.1667, 0.8333, 0.0679], ["N", 0.0, 0.0, 0.0679], ["N", 0.1667, 0.3333, 0.0679], ["N", 0.3333, 0.6667, 0.0679], ["N", 0.3333, 0.1667, 0.0679], ["N", 0.5, 0.5, 0.0679], ["N", 0.6667, 0.8333, 0.0679], ["N", 0.5, 0.0, 0.0679], ["N", 0.6667, 0.3333, 0.0679], ["N", 0.8333, 0.6667, 0.0679], ["N", 0.8333, 0.1667, 0.0679], ["Ga", 0.0, 0.5, 0.109], ["Ga", 0.1667, 0.8333, 0.109], ["Ga", 0.0, 0.0, 0.109], ["Ga", 0.1667, 0.3333, 0.109], ["Ga", 0.3333, 0.6667, 0.109], ["Ga", 0.3333, 0.1667, 0.109], ["Ga", 0.5, 0.5, 0.109], ["Ga", 0.6667, 0.8333, 0.109], ["Ga", 0.5, 0.0, 0.109], ["Ga", 0.6667, 0.3333, 0.109], ["Ga", 0.8333, 0.6667, 0.109], ["Ga", 0.8333, 0.1667, 0.109], ["N", 0.1667, 0.6667, 0.1224], ["N", 0.3333, 1.0, 0.1224], ["N", 0.1667, 0.1667, 0.1224], ["N", 0.3333, 0.5, 0.1224], ["N", 0.5, 0.8333, 0.1224], ["N", 0.5, 0.3333, 0.1224], ["N", 0.6667, 0.6667, 0.1224], ["N", 0.8333, 1.0, 0.1224], ["N", 0.6667, 0.1667, 0.1224], ["N", 0.8333, 0.5, 0.1224], ["N", 0.0, 0.8333, 0.1224], ["N", 1.0, 0.3333, 0.1224], ["Ga", 0.1667, 0.6667, 0.1635], ["Ga", 0.3333, 1.0, 0.1635], ["Ga", 0.1667, 0.1667, 0.1635], ["Ga", 0.3333, 0.5, 0.1635], ["Ga", 0.5, 0.8333, 0.1635], ["Ga", 0.5, 0.3333, 0.1635], ["Ga", 0.6667, 0.6667, 0.1635], ["Ga", 0.8333, 1.0, 0.1635], ["Ga", 0.6667, 0.1667, 0.1635], ["Ga", 0.8333, 0.5, 0.1635], ["Ga", 0.0, 0.8333, 0.1635], ["Ga", 1.0, 0.3333, 0.1635], ["N", 0.0, 0.5, 0.177], ["N", 0.1667, 0.8333, 0.177], ["N", 0.0, 0.0, 0.177], ["N", 0.1667, 0.3333, 0.177], ["N", 0.3333, 0.6667, 0.177], ["N", 0.3333, 0.1667, 0.177], ["N", 0.5, 0.5, 0.177], ["N", 0.6667, 0.8333, 0.177], ["N", 0.5, 0.0, 0.177], ["N", 0.6667, 0.3333, 0.177], ["N", 0.8333, 0.6667, 0.177], ["N", 0.8333, 0.1667, 0.177], ["Ga", 0.0, 0.5, 0.218], ["Ga", 0.1667, 0.8333, 0.218], ["Ga", 0.0, 0.0, 0.218], ["Ga", 0.1667, 0.3333, 0.218], ["Ga", 0.3333, 0.6667, 0.218], ["Ga", 0.3333, 0.1667, 0.218], ["Ga", 0.5, 0.5, 0.218], ["Ga", 0.6667, 0.8333, 0.218], ["Ga", 0.5, 0.0, 0.218], ["Ga", 0.6667, 0.3333, 0.218], ["Ga", 0.8333, 0.6667, 0.218], ["Ga", 0.8333, 0.1667, 0.218], ["N", 0.1667, 0.6667, 0.2315], ["N", 0.3333, 1.0, 0.2315], ["N", 0.1667, 0.1667, 0.2315], ["N", 0.3333, 0.5, 0.2315], ["N", 0.5, 0.8333, 0.2315], ["N", 0.5, 0.3333, 0.2315], ["N", 0.6667, 0.6667, 0.2315], ["N", 0.8333, 1.0, 0.2315], ["N", 0.6667, 0.1667, 0.2315], ["N", 0.8333, 0.5, 0.2315], ["N", 0.0, 0.8333, 0.2315], ["N", 1.0, 0.3333, 0.2315], ["H", 0.3333, 1.0, 0.2529], ["H", 0.1667, 0.1667, 0.2529], ["H", 0.3333, 0.5, 0.2529], ["H", 0.5, 0.8333, 0.2529], ["H", 0.6667, 0.6667, 0.2529], ["H", 0.6667, 0.1667, 0.2529], ["H", 0.8333, 0.5, 0.2529], ["H", 0.0, 0.8333, 0.2529], ["H", 1.0, 0.3333, 0.2529], ["O", 0.7987, 0.347, 0.6712], ["O", 0.0714, 0.6709, 0.736], ["O", 0.2967, 0.3904, 0.7418], ["O", 0.0104, 0.4655, 0.7728], ["O", 0.4034, 0.0835, 0.8717], ["Si", 0.731, 0.424, 0.6507], ["O", 0.851, 0.197, 0.7117], ["O", 0.6959, 0.0596, 0.6701], ["O", 0.2896, 0.8315, 0.9707], ["O", 0.7028, 0.8899, 0.9273], ["O", 0.4645, 0.4708, 0.6254], ["Nd", 0.9434, 0.6949, 0.8727], ["O", 0.2696, 0.0045, 0.6639], ["O", 0.5803, 0.823, 0.8477], ["Si", 0.136, 0.8157, 0.7183], ["O", 0.1272, 0.326, 0.788], ["Si", 0.6653, 0.0056, 0.6375], ["Si", 0.3012, 0.9651, 0.8487], ["Si", 0.6037, 0.9478, 0.9382], ["O", 0.1253, 0.2824, 0.876], ["Si", 0.3315, 0.4082, 0.6459], ["O", 0.3611, 0.0399, 0.7748], ["O", 0.2536, 0.1638, 0.8976], ["O", 0.8639, 0.2223, 0.8716], ["O", 0.0536, 0.1816, 0.7414], ["O", 0.8396, 0.7203, 0.8289], ["O", 0.1229, 0.7673, 0.6859], ["O", 0.7071, 0.6782, 0.7805], ["Si", 0.2787, 0.3149, 0.8864], ["Si", 0.1818, 0.2715, 0.7627], ["O", 0.3025, 0.9259, 0.7255], ["O", 0.3667, 0.1701, 0.6217], ["Si", 0.873, 0.9379, 0.9279], ["Si", 0.9793, 0.2233, 0.8925], ["O", 0.3201, 0.4015, 0.917], ["O", 0.968, 0.6864, 0.9681], ["Si", 0.2968, 0.8407, 0.9365], ["O", 0.6482, 0.03, 0.8079], ["O", 0.2738, 0.2576, 0.6605], ["Nd", 0.5672, 0.6058, 0.8438], ["O", 0.8037, 0.5883, 0.632], ["O", 0.1381, 0.5221, 0.669], ["O", 0.3433, 0.7812, 0.6671], ["Si", 0.9991, 0.61, 0.942], ["Si", 0.0162, 0.341, 0.9503], ["O", 0.9316, 0.9644, 0.9602], ["O", 0.8565, 0.8388, 0.6821], ["O", 0.9226, 0.6424, 0.7798], ["O", 0.0431, 0.8902, 0.7239], ["O", 0.616, 0.9454, 0.9724], ["Si", 0.6324, 0.3088, 0.8119], ["Si", 0.0575, 0.401, 0.6461], ["Si", 0.364, 0.1119, 0.9023], ["Si", 0.2422, 0.1093, 0.6439], ["O", 0.2997, 0.975, 0.9226], ["Si", 0.8834, 0.8482, 0.715], ["O", 0.5059, 0.2365, 0.9181], ["O", 0.424, 0.5323, 0.8051], ["O", 0.6448, 0.1084, 0.9306], ["Nd", 0.6798, 0.5677, 0.9243], ["O", 0.4682, 0.2482, 0.8105], ["O", 0.8175, 0.1299, 0.7641], ["Nd", 0.6692, 0.6682, 0.6619], ["O", 0.4769, 0.1143, 0.9692], ["O", 0.2001, 0.5619, 0.8136], ["O", 0.1512, 0.7027, 0.927], ["Si", 0.3593, 0.5572, 0.7383], ["O", 0.1727, 0.3692, 0.9628], ["O", 0.8817, 0.5501, 0.919], ["O", 0.17, 0.8416, 0.8635], ["O", 0.4113, 0.9302, 0.8344], ["Si", 0.6531, 0.3348, 0.7481], ["Si", 0.8602, 0.3332, 0.8491], ["Si", 0.5829, 0.2039, 0.9439], ["O", 0.1766, 0.7918, 0.6285], ["O", 0.2423, 0.0286, 0.8239], ["Si", 0.9564, 0.5555, 0.7567], ["O", 0.4522, 0.7833, 0.7993], ["Si", 0.3495, 0.6179, 0.7968], ["O", 0.0122, 0.341, 0.9172], ["O", 0.8009, 0.1284, 0.6223], ["O", 0.382, 0.5485, 0.6658], ["Si", 0.6685, 0.0882, 0.7769], ["O", 0.9407, 0.0787, 0.9083], ["O", 0.6877, 0.3531, 0.9593], ["O", 0.6602, 0.3151, 0.6257], ["O", 0.6459, 0.4627, 0.6728], ["O", 0.9821, 0.4495, 0.6245], ["O", 0.5283, 0.6285, 0.7364], ["O", 0.0892, 0.0342, 0.6286], ["O", 0.7024, 0.4739, 0.809], ["Si", 0.8234, 0.216, 0.6787], ["O", 0.532, 0.1967, 0.7324], ["Si", 0.4286, 0.0357, 0.7453], ["O", 0.9458, 0.3326, 0.8213], ["Si", 0.07, 0.4239, 0.8], ["O", 0.3143, 0.6157, 0.7116], ["O", 0.8353, 0.9529, 0.7287], ["Si", 0.2325, 0.8415, 0.6599], ["O", 0.2411, 0.1819, 0.7782], ["O", 0.1871, 0.3882, 0.6279], ["O", 0.6659, 0.2506, 0.7797], ["O", 0.663, 0.8548, 0.6299], ["O", 0.4417, 0.8422, 0.9286], ["Si", 0.8896, 0.1158, 0.7354], ["Si", 0.3187, 0.3678, 0.9496], ["O", 0.3976, 0.4039, 0.8651], ["Si", 0.5263, 0.8899, 0.8251], ["O", 0.0149, 0.4848, 0.9613], ["Si", 0.6525, 0.6105, 0.7497], ["O", 0.697, 0.2661, 0.8372], ["O", 0.3045, 0.6078, 0.7639], ["O", 0.7804, 0.6893, 0.7277], ["O", 0.6872, 0.5788, 0.8816], ["O", 0.3021, 0.2253, 0.9613], ["O", 0.8935, 0.2068, 0.9645], ["O", 0.9718, 0.258, 0.6632], ["O", 0.5969, 0.4424, 0.7524], ["O", 0.5186, 0.9852, 0.6262], ["Si", 0.3221, 0.1248, 0.7973], ["O", 0.5484, 0.9967, 0.7539], ["Si", 0.2956, 0.6249, 0.6787], ["Si", 0.8047, 0.639, 0.8003], ["O", 0.8759, 0.8059, 0.915], ["O", 0.8157, 0.433, 0.74], ["O", 0.4632, 0.5006, 0.9617], ["O", 0.9174, 0.4861, 0.8604]]}, "structure_after_r2scan": {"lattice_angstrom": [[9.567, 5.524, 0.0], [-9.567, 5.524, 0.0], [0.0, 0.0, 47.648]], "sites_fractional": [["Ga", 0.9981, 0.4906, 0.5879], ["Ga", 0.1698, 0.8285, 0.592], ["Ga", 0.0142, 0.0018, 0.5929], ["Ga", 0.1675, 0.3327, 0.587], ["Ga", 0.3363, 0.6667, 0.5818], ["Ga", 0.3399, 0.165, 0.5858], ["Ga", 0.4995, 0.4913, 0.5877], ["Ga", 0.6728, 0.833, 0.5902], ["Ga", 0.5017, 0.9998, 0.5891], ["Ga", 0.6672, 0.3261, 0.5883], ["Ga", 0.8331, 0.6486, 0.5937], ["Ga", 0.8316, 0.1592, 0.5858], ["N", 0.1658, 0.6612, 0.5755], ["N", 0.3323, 0.9908, 0.5751], ["N", 0.171, 0.1685, 0.5751], ["N", 0.3348, 0.4981, 0.5744], ["N", 0.5055, 0.8312, 0.5749], ["N", 0.5052, 0.3325, 0.5735], ["N", 0.6703, 0.6623, 0.5783], ["N", 0.8429, 0.9926, 0.5757], ["N", 0.6655, 0.1618, 0.5735], ["N", 0.8354, 0.4942, 0.575], ["N", 0.9992, 0.8249, 0.5792], ["N", 0.0012, 0.3266, 0.5742], ["Ga", 0.1647, 0.6667, 0.5341], ["Ga", 0.333, 0.9977, 0.5345], ["Ga", 0.166, 0.1659, 0.5343], ["Ga", 0.3336, 0.4985, 0.5332], ["Ga", 0.5029, 0.8355, 0.5338], ["Ga", 0.5013, 0.3332, 0.5336], ["Ga", 0.6687, 0.6669, 0.5358], ["Ga", 0.8355, 0.9984, 0.535], ["Ga", 0.666, 0.1666, 0.5337], ["Ga", 0.8328, 0.4998, 0.5346], ["Ga", 0.999, 0.8319, 0.5367], ["Ga", 0.9998, 0.3325, 0.5337], ["N", 0.0, 0.5, 0.5209], ["N", 0.1667, 0.8333, 0.5209], ["N", 0.0, 0.0, 0.5209], ["N", 0.1667, 0.3333, 0.5209], ["N", 0.3333, 0.6667, 0.5209], ["N", 0.3333, 0.1667, 0.5209], ["N", 0.5, 0.5, 0.5209], ["N", 0.6667, 0.8333, 0.5209], ["N", 0.5, 0.0, 0.5209], ["N", 0.6667, 0.3333, 0.5209], ["N", 0.8333, 0.6667, 0.5209], ["N", 0.8333, 0.1667, 0.5209], ["Ga", 0.0, 0.5, 0.4798], ["Ga", 0.1667, 0.8333, 0.4798], ["Ga", 0.0, 0.0, 0.4798], ["Ga", 0.1667, 0.3333, 0.4798], ["Ga", 0.3333, 0.6667, 0.4798], ["Ga", 0.3333, 0.1667, 0.4798], ["Ga", 0.5, 0.5, 0.4798], ["Ga", 0.6667, 0.8333, 0.4798], ["Ga", 0.5, 0.0, 0.4798], ["Ga", 0.6667, 0.3333, 0.4798], ["Ga", 0.8333, 0.6667, 0.4798], ["Ga", 0.8333, 0.1667, 0.4798], ["N", 0.1667, 0.6667, 0.4664], ["N", 0.3333, 1.0, 0.4664], ["N", 0.1667, 0.1667, 0.4664], ["N", 0.3333, 0.5, 0.4664], ["N", 0.5, 0.8333, 0.4664], ["N", 0.5, 0.3333, 0.4664], ["N", 0.6667, 0.6667, 0.4664], ["N", 0.8333, 1.0, 0.4664], ["N", 0.6667, 0.1667, 0.4664], ["N", 0.8333, 0.5, 0.4664], ["N", 0.0, 0.8333, 0.4664], ["N", 1.0, 0.3333, 0.4664], ["Ga", 0.1667, 0.6667, 0.4253], ["Ga", 0.3333, 1.0, 0.4253], ["Ga", 0.1667, 0.1667, 0.4253], ["Ga", 0.3333, 0.5, 0.4253], ["Ga", 0.5, 0.8333, 0.4253], ["Ga", 0.5, 0.3333, 0.4253], ["Ga", 0.6667, 0.6667, 0.4253], ["Ga", 0.8333, 1.0, 0.4253], ["Ga", 0.6667, 0.1667, 0.4253], ["Ga", 0.8333, 0.5, 0.4253], ["Ga", 0.0, 0.8333, 0.4253], ["Ga", 1.0, 0.3333, 0.4253], ["N", 0.0, 0.5, 0.4119], ["N", 0.1667, 0.8333, 0.4119], ["N", 0.0, 0.0, 0.4119], ["N", 0.1667, 0.3333, 0.4119], ["N", 0.3333, 0.6667, 0.4119], ["N", 0.3333, 0.1667, 0.4119], ["N", 0.5, 0.5, 0.4119], ["N", 0.6667, 0.8333, 0.4119], ["N", 0.5, 0.0, 0.4119], ["N", 0.6667, 0.3333, 0.4119], ["N", 0.8333, 0.6667, 0.4119], ["N", 0.8333, 0.1667, 0.4119], ["Ga", 0.0, 0.5, 0.3708], ["Ga", 0.1667, 0.8333, 0.3708], ["Ga", 0.0, 0.0, 0.3708], ["Ga", 0.1667, 0.3333, 0.3708], ["Ga", 0.3333, 0.6667, 0.3708], ["Ga", 0.3333, 0.1667, 0.3708], ["Ga", 0.5, 0.5, 0.3708], ["Ga", 0.6667, 0.8333, 0.3708], ["Ga", 0.5, 0.0, 0.3708], ["Ga", 0.6667, 0.3333, 0.3708], ["Ga", 0.8333, 0.6667, 0.3708], ["Ga", 0.8333, 0.1667, 0.3708], ["N", 0.1667, 0.6667, 0.3574], ["N", 0.3333, 1.0, 0.3574], ["N", 0.1667, 0.1667, 0.3574], ["N", 0.3333, 0.5, 0.3574], ["N", 0.5, 0.8333, 0.3574], ["N", 0.5, 0.3333, 0.3574], ["N", 0.6667, 0.6667, 0.3574], ["N", 0.8333, 1.0, 0.3574], ["N", 0.6667, 0.1667, 0.3574], ["N", 0.8333, 0.5, 0.3574], ["N", 0.0, 0.8333, 0.3574], ["N", 1.0, 0.3333, 0.3574], ["H", 0.3333, 1.0, 0.336], ["H", 0.1667, 0.1667, 0.336], ["H", 0.3333, 0.5, 0.336], ["H", 0.5, 0.8333, 0.336], ["H", 0.6667, 0.6667, 0.336], ["H", 0.6667, 0.1667, 0.336], ["H", 0.8333, 0.5, 0.336], ["H", 0.0, 0.8333, 0.336], ["H", 1.0, 0.3333, 0.336], ["Ga", 0.9951, 0.502, 0.0024], ["Ga", 0.1734, 0.8406, 0.0005], ["Ga", 0.99, 0.0014, 0.9966], ["Ga", 0.1637, 0.3341, 0.0031], ["Ga", 0.3272, 0.6714, 0.0066], ["Ga", 0.3412, 0.1749, 0.9952], ["Ga", 0.5012, 0.5086, 0.9994], ["Ga", 0.6597, 0.8521, 0.0001], ["Ga", 0.4937, 0.0051, 0.9973], ["Ga", 0.6648, 0.3366, 0.9989], ["Ga", 0.8484, 0.6763, 0.9991], ["Ga", 0.8328, 0.1717, 0.0009], ["N", 0.1586, 0.6666, 0.0149], ["N", 0.3313, 0.0093, 0.0145], ["N", 0.1612, 0.1649, 0.0118], ["N", 0.3325, 0.5043, 0.014], ["N", 0.4902, 0.8341, 0.016], ["N", 0.5012, 0.3426, 0.0124], ["N", 0.6732, 0.6802, 0.0092], ["N", 0.8309, 0.0054, 0.014], ["N", 0.667, 0.1719, 0.0131], ["N", 0.8299, 0.5028, 0.0137], ["N", 0.006, 0.8449, 0.0128], ["N", 0.001, 0.3401, 0.0151], ["Ga", 0.1645, 0.667, 0.0558], ["Ga", 0.3339, 0.0022, 0.0542], ["Ga", 0.166, 0.1639, 0.0531], ["Ga", 0.3336, 0.4996, 0.0553], ["Ga", 0.5001, 0.8353, 0.0559], ["Ga", 0.4992, 0.3327, 0.0535], ["Ga", 0.6682, 0.669, 0.0531], ["Ga", 0.8343, 0.0012, 0.0544], ["Ga", 0.6662, 0.167, 0.0537], ["Ga", 0.8315, 0.4995, 0.0545], ["Ga", 0.0016, 0.8362, 0.0538], ["Ga", 0.9996, 0.3336, 0.0554], ["N", 0.0, 0.5, 0.0679], ["N", 0.1667, 0.8333, 0.0679], ["N", 0.0, 0.0, 0.0679], ["N", 0.1667, 0.3333, 0.0679], ["N", 0.3333, 0.6667, 0.0679], ["N", 0.3333, 0.1667, 0.0679], ["N", 0.5, 0.5, 0.0679], ["N", 0.6667, 0.8333, 0.0679], ["N", 0.5, 0.0, 0.0679], ["N", 0.6667, 0.3333, 0.0679], ["N", 0.8333, 0.6667, 0.0679], ["N", 0.8333, 0.1667, 0.0679], ["Ga", 0.0, 0.5, 0.109], ["Ga", 0.1667, 0.8333, 0.109], ["Ga", 0.0, 0.0, 0.109], ["Ga", 0.1667, 0.3333, 0.109], ["Ga", 0.3333, 0.6667, 0.109], ["Ga", 0.3333, 0.1667, 0.109], ["Ga", 0.5, 0.5, 0.109], ["Ga", 0.6667, 0.8333, 0.109], ["Ga", 0.5, 0.0, 0.109], ["Ga", 0.6667, 0.3333, 0.109], ["Ga", 0.8333, 0.6667, 0.109], ["Ga", 0.8333, 0.1667, 0.109], ["N", 0.1667, 0.6667, 0.1224], ["N", 0.3333, 1.0, 0.1224], ["N", 0.1667, 0.1667, 0.1224], ["N", 0.3333, 0.5, 0.1224], ["N", 0.5, 0.8333, 0.1224], ["N", 0.5, 0.3333, 0.1224], ["N", 0.6667, 0.6667, 0.1224], ["N", 0.8333, 1.0, 0.1224], ["N", 0.6667, 0.1667, 0.1224], ["N", 0.8333, 0.5, 0.1224], ["N", 0.0, 0.8333, 0.1224], ["N", 1.0, 0.3333, 0.1224], ["Ga", 0.1667, 0.6667, 0.1635], ["Ga", 0.3333, 1.0, 0.1635], ["Ga", 0.1667, 0.1667, 0.1635], ["Ga", 0.3333, 0.5, 0.1635], ["Ga", 0.5, 0.8333, 0.1635], ["Ga", 0.5, 0.3333, 0.1635], ["Ga", 0.6667, 0.6667, 0.1635], ["Ga", 0.8333, 1.0, 0.1635], ["Ga", 0.6667, 0.1667, 0.1635], ["Ga", 0.8333, 0.5, 0.1635], ["Ga", 0.0, 0.8333, 0.1635], ["Ga", 1.0, 0.3333, 0.1635], ["N", 0.0, 0.5, 0.177], ["N", 0.1667, 0.8333, 0.177], ["N", 0.0, 0.0, 0.177], ["N", 0.1667, 0.3333, 0.177], ["N", 0.3333, 0.6667, 0.177], ["N", 0.3333, 0.1667, 0.177], ["N", 0.5, 0.5, 0.177], ["N", 0.6667, 0.8333, 0.177], ["N", 0.5, 0.0, 0.177], ["N", 0.6667, 0.3333, 0.177], ["N", 0.8333, 0.6667, 0.177], ["N", 0.8333, 0.1667, 0.177], ["Ga", 0.0, 0.5, 0.218], ["Ga", 0.1667, 0.8333, 0.218], ["Ga", 0.0, 0.0, 0.218], ["Ga", 0.1667, 0.3333, 0.218], ["Ga", 0.3333, 0.6667, 0.218], ["Ga", 0.3333, 0.1667, 0.218], ["Ga", 0.5, 0.5, 0.218], ["Ga", 0.6667, 0.8333, 0.218], ["Ga", 0.5, 0.0, 0.218], ["Ga", 0.6667, 0.3333, 0.218], ["Ga", 0.8333, 0.6667, 0.218], ["Ga", 0.8333, 0.1667, 0.218], ["N", 0.1667, 0.6667, 0.2315], ["N", 0.3333, 1.0, 0.2315], ["N", 0.1667, 0.1667, 0.2315], ["N", 0.3333, 0.5, 0.2315], ["N", 0.5, 0.8333, 0.2315], ["N", 0.5, 0.3333, 0.2315], ["N", 0.6667, 0.6667, 0.2315], ["N", 0.8333, 1.0, 0.2315], ["N", 0.6667, 0.1667, 0.2315], ["N", 0.8333, 0.5, 0.2315], ["N", 0.0, 0.8333, 0.2315], ["N", 1.0, 0.3333, 0.2315], ["H", 0.3333, 1.0, 0.2529], ["H", 0.1667, 0.1667, 0.2529], ["H", 0.3333, 0.5, 0.2529], ["H", 0.5, 0.8333, 0.2529], ["H", 0.6667, 0.6667, 0.2529], ["H", 0.6667, 0.1667, 0.2529], ["H", 0.8333, 0.5, 0.2529], ["H", 0.0, 0.8333, 0.2529], ["H", 1.0, 0.3333, 0.2529], ["O", 0.7941, 0.3421, 0.6715], ["O", 0.0519, 0.6484, 0.7341], ["O", 0.2813, 0.3867, 0.7433], ["O", 0.9844, 0.4359, 0.7703], ["O", 0.3846, 0.0963, 0.8727], ["Si", 0.7244, 0.4165, 0.651], ["O", 0.8468, 0.1919, 0.712], ["O", 0.6975, 0.0557, 0.67], ["O", 0.2838, 0.839, 0.9704], ["O", 0.6971, 0.901, 0.9264], ["O", 0.4624, 0.4712, 0.6254], ["Nd", 0.9346, 0.6808, 0.8714], ["O", 0.2646, 0.004, 0.6648], ["O", 0.5657, 0.8067, 0.8444], ["Si", 0.1183, 0.7998, 0.7186], ["O", 0.1102, 0.3095, 0.7891], ["Si", 0.6686, 0.0023, 0.6375], ["Si", 0.2923, 0.9663, 0.8511], ["Si", 0.5966, 0.9563, 0.9376], ["O", 0.119, 0.2924, 0.8759], ["Si", 0.331, 0.4102, 0.6463], ["O", 0.3471, 0.0256, 0.7761], ["O", 0.2458, 0.1816, 0.9005], ["O", 0.8514, 0.2148, 0.8719], ["O", 0.0426, 0.1696, 0.7419], ["O", 0.8464, 0.7126, 0.8288], ["O", 0.1113, 0.7629, 0.6855], ["O", 0.6964, 0.6659, 0.7837], ["Si", 0.2732, 0.3297, 0.8868], ["Si", 0.1689, 0.2614, 0.7634], ["O", 0.2837, 0.9103, 0.7266], ["O", 0.3632, 0.1684, 0.6225], ["Si", 0.8656, 0.9424, 0.9278], ["Si", 0.9728, 0.2268, 0.8925], ["O", 0.3159, 0.4217, 0.9168], ["O", 0.9472, 0.6857, 0.9662], ["Si", 0.2881, 0.85, 0.9362], ["O", 0.6275, 0.0139, 0.8068], ["O", 0.2729, 0.2599, 0.661], ["Nd", 0.5628, 0.6013, 0.8414], ["O", 0.7968, 0.5832, 0.6317], ["O", 0.1392, 0.5212, 0.6696], ["O", 0.3389, 0.7822, 0.6687], ["Si", 0.9891, 0.6142, 0.9413], ["Si", 0.0121, 0.3487, 0.9498], ["O", 0.9218, 0.9668, 0.9604], ["O", 0.8403, 0.8193, 0.6836], ["O", 0.9082, 0.6223, 0.7785], ["O", 0.024, 0.8712, 0.7253], ["O", 0.6083, 0.9484, 0.9719], ["Si", 0.6186, 0.2967, 0.8124], ["Si", 0.0572, 0.4014, 0.6467], ["Si", 0.3524, 0.1241, 0.9037], ["Si", 0.2391, 0.11, 0.6448], ["O", 0.2892, 0.9866, 0.9239], ["Si", 0.8651, 0.8319, 0.7166], ["O", 0.4983, 0.2466, 0.9188], ["O", 0.4049, 0.5433, 0.8056], ["O", 0.6384, 0.118, 0.9311], ["Nd", 0.6799, 0.5776, 0.9228], ["O", 0.4558, 0.2415, 0.81], ["O", 0.8031, 0.1185, 0.764], ["Nd", 0.6657, 0.6608, 0.6601], ["O", 0.4721, 0.124, 0.9698], ["O", 0.1617, 0.5432, 0.8133], ["O", 0.1423, 0.7113, 0.9271], ["Si", 0.3447, 0.5539, 0.741], ["O", 0.1702, 0.3809, 0.9625], ["O", 0.875, 0.5519, 0.9175], ["O", 0.1631, 0.8407, 0.8659], ["O", 0.4189, 0.9443, 0.841], ["Si", 0.6318, 0.3227, 0.7486], ["Si", 0.8422, 0.319, 0.8485], ["Si", 0.5769, 0.2137, 0.9441], ["O", 0.1782, 0.7941, 0.6289], ["O", 0.2323, 0.0204, 0.8247], ["Si", 0.9367, 0.5333, 0.7549], ["O", 0.396, 0.7812, 0.8022], ["Si", 0.3163, 0.6151, 0.7982], ["O", 0.0044, 0.3458, 0.9168], ["O", 0.8048, 0.1244, 0.6223], ["O", 0.3845, 0.5533, 0.6657], ["Si", 0.6536, 0.0774, 0.7763], ["O", 0.9402, 0.0852, 0.9088], ["O", 0.6834, 0.362, 0.9595], ["O", 0.6598, 0.3092, 0.6255], ["O", 0.6353, 0.4535, 0.672], ["O", 0.9828, 0.4506, 0.6249], ["O", 0.513, 0.6266, 0.7423], ["O", 0.0865, 0.0359, 0.6292], ["O", 0.694, 0.4626, 0.8103], ["Si", 0.8215, 0.2129, 0.6792], ["O", 0.5078, 0.1854, 0.7333], ["Si", 0.4103, 0.0225, 0.746], ["O", 0.9147, 0.3079, 0.8195], ["Si", 0.0421, 0.4013, 0.7989], ["O", 0.3141, 0.6138, 0.7124], ["O", 0.8223, 0.9429, 0.7289], ["Si", 0.2271, 0.8408, 0.6609], ["O", 0.2311, 0.1727, 0.7782], ["O", 0.1873, 0.3901, 0.6282], ["O", 0.6508, 0.2398, 0.7798], ["O", 0.6649, 0.8503, 0.6297], ["O", 0.4339, 0.854, 0.9278], ["Si", 0.8791, 0.1059, 0.7358], ["Si", 0.3191, 0.3845, 0.9491], ["O", 0.3923, 0.4129, 0.8651], ["Si", 0.5048, 0.8823, 0.8256], ["O", 0.0087, 0.4918, 0.9608], ["Si", 0.6355, 0.6008, 0.753], ["O", 0.6763, 0.2496, 0.8382], ["O", 0.2783, 0.6036, 0.7646], ["O", 0.7597, 0.6771, 0.7302], ["O", 0.687, 0.5851, 0.8796], ["O", 0.3044, 0.2444, 0.9618], ["O", 0.8911, 0.2144, 0.9644], ["O", 0.9709, 0.2581, 0.6636], ["O", 0.5794, 0.432, 0.7547], ["O", 0.522, 0.9821, 0.6262], ["Si", 0.3093, 0.1144, 0.7978], ["O", 0.5349, 0.9883, 0.753], ["Si", 0.2956, 0.6262, 0.6798], ["Si", 0.801, 0.6257, 0.8009], ["O", 0.8647, 0.8078, 0.9153], ["O", 0.7916, 0.4169, 0.7385], ["O", 0.4665, 0.516, 0.961], ["O", 0.9057, 0.4747, 0.8583]]}, "definitions": "The barrier for holes is the channel's valence edge less the insulator's, and that for electrons is the insulator's conduction edge less the channel's. By our own rule, the glass's valence edge passes over one filled level for every 20 anions, which in oxides usually puts it 0.2 to 0.7 eV under the highest, and with nitrogen can put it further. Its conduction edge passes over up to as many empty levels that are spread over fewer than ten atoms.", "run_times": ["r²SCAN and HSE06 on the channel's crystal in our DFT code (4 atoms): 11 s on 16 vCPUs (Intel Xeon).", "melt, quench and vibrations of the glass with PET-MAD, 6 runs (115 atoms): 2,037 to 2,309 s each on 4 vCPUs (AMD EPYC).", "r²SCAN relaxation of the glass in our DFT code, 6 runs (115 atoms): 289 to 580 s each on 16 vCPUs (Intel Xeon).", "levels of the glass in our DFT code, once with HSE06 and twice with dielectric-dependent PBE0, 6 runs (115 atoms): 316 to 948 s each on 16 vCPUs (Intel Xeon).", "melt and quench of the insulator on the channel with PET-MAD, 10 runs (295 atoms): 845 to 1,666 s each on 16 vCPUs (AMD EPYC, Intel Xeon).", "r²SCAN relaxation of the stack in our DFT code, 10 runs (385 atoms): 523 to 1,460 s each on 16 vCPUs (Intel Xeon)."]}